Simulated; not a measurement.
{"subject": "4H-SiC with Cd on 2.78% of the Si sites (1.3×10²¹ cm⁻³)", "series": ["Dopants on 2.78% of the Si sites of 4H-SiC (1.3×10²¹ cm⁻³)", "Cd on Si in 4H-SiC"], "host": {"name": "4H-SiC", "space_group": "P6_3mc", "conventional_vectors_ang": {"a": [1.539, -2.665, 0.0], "b": [-3.078, 0.0, 0.0], "c": [0.0, 0.0, -10.077]}, "about": "Its lattice was relaxed beforehand in our DFT code, with r²SCAN.", "conduction_edge_at": "M", "valence_edge_at": "Γ"}, "cell": {"about": "One neutral dopant in a periodic cell with the undoped lattice, so the dopants form an ordered array, all of them substitutional, with no pairs, clusters or compensating defects. It doesn't show whether so much can be dissolved, or how much of it would be active in a real sample. In particular, one neutral dopant can't form a negative DX centre by taking another's electron.", "formula": "Si35C36Cd", "nearest_dopants_apart_ang": 9.2, "vectors_ang": [[9.233, 0.0, 0.0], [-4.617, 7.996, 0.0], [0.0, 0.0, 10.077]]}, "structure": {"method": "r²SCAN in VASP 6.6.1 (our patched build), on a k-mesh of 3×3×3, through Γ, with our own optimiser. PBEsol first relaxed 12 starts with no symmetry in a cell of 72 atoms: the dopant on each of the 2 distinct sites, and on the best one or two, with its neighbours moved out or in, with a bond broken in either of two ways, and shaken. r²SCAN then relaxed the lowest few there, each with the symmetry that it nearly had, and the best once more with no symmetry and a bond stretched. A form with less symmetry is taken only if it's lower by about 0.03 eV. In r²SCAN, a dopant whose valence differs from the replaced atom's began with a moment, and unless one is given lost it, or was lower without it. A hybrid's own relaxation, which wasn't run, might trap a carrier that this leaves free.", "site": "Si 2b, beside 4 C (hexagonal)", "point_group": "3m", "keeps_the_site's_symmetry": true, "dopant's_move_ang": 0.01, "bonds_ang": ["C 2.151", "C 2.151", "C 2.151", "C 2.159"], "moment_bohr_magnetons": 1.89, "the_replaced_atom's_bonds_ang": ["C 1.886", "C 1.886", "C 1.886", "C 1.895"], "atoms_near_the_dopant_ang": ["Cd 0.000 0.000 0.000", "C 1.753 1.012 -0.728", "C -1.753 1.012 -0.728", "C 0.000 -2.024 -0.728", "C 0.000 0.000 2.158", "Si -1.549 2.681 -0.005", "Si 1.547 -2.681 -0.005", "Si 3.096 0.001 -0.005", "Si 1.549 2.681 -0.005", "Si -3.096 0.001 -0.005", "Si -1.547 -2.681 -0.005", "Si 1.555 0.898 2.548", "Si -1.555 0.898 2.548", "Si 0.000 -1.795 2.548", "Si 1.561 0.901 -2.556", "Si -1.561 0.901 -2.556", "Si 0.000 -1.802 -2.556", "C -1.539 2.664 1.888", "C 1.537 -2.665 1.888", "C 3.076 0.001 1.888", "C 1.539 2.664 1.888", "C -3.076 0.001 1.888", "C -1.537 -2.665 1.888", "C 0.000 3.554 -0.635", "C 3.078 -1.777 -0.635", "C -3.078 -1.777 -0.635", "C 1.541 -0.890 -3.147", "C 0.000 1.779 -3.147", "C -1.541 -0.890 -3.147"], "other_forms": [{"energy_over_it_eV": 0.02, "site": "Si 2a, beside 4 C (quasi-cubic)", "point_group": "3m", "keeps_the_site's_symmetry": true, "dopant's_move_ang": 0.02, "bonds_ang": ["C 2.153", "C 2.158", "C 2.158", "C 2.158"], "moment_bohr_magnetons": 1.99}], "notes": ["Another site or form lies close, and the other methods might prefer it."]}, "lattice_strain": {"method": "r²SCAN in VASP 6.6.1 (our patched build): the doped cell's stress, less the undoped cell's and corrected for the plane waves' cutoff and the forces left on its atoms, over the host's stiffness. This is the strain that would free the cell, to first order, averaged over the dopant's orientations. It includes the free carriers' own effect. The bands below are at the undoped lattice, and the gap's further change is the undoped host's under this strain, in r²SCAN.", "known_error": "Against measured lattices, for 17 dopants in Si, Ge, diamond, GaAs, GaSb and two oxides, the median error in the strain over the dopants' density was 0.25 Å³, or 9%, with every sign right, which passed our check. In those oxides, Nb's in SrTiO₃ was 1% too large, and Sn's in In₂O₃ 37% too small. It has no layered host.", "mean_linear_strain_percent": 0.465, "by_axis_percent": {"across c": 0.442, "along c": 0.513}, "linear_strain_over_the_dopants'_density_ang3": 3.46, "gap's_further_change_eV": -0.011}, "bands": {"method": "Each method is a self-consistent run in VASP 6.6.1 (our patched build) on the structure above, with a Gaussian smearing of 0.08 eV and no spin–orbit coupling. Our own script unfolds its orbitals by projecting them on the host's Bloch states. A doped cell's band edge is where most of the weight of the host's edge state has gone, so the dopant's own states may lie in the gap beyond it. Where the dopant splits degenerate states, an edge or valley is the mean of those that fold onto one k-point of the cell. Changes are from the same cell with no dopant, and an edge's own shift is against the mean potential at the cores of the host's atoms beyond the dopant's neighbours. A share on an atom is that of the weight within all the atoms' spheres. Carriers count as free where over half of their orbital (or 35%, if that gives a whole number of them) lies on the host's few states nearest the edge, or nearly all on its nearest dozen, and the edge itself holds some. Two filled orbitals that share one such state evenly count as one. The plane waves reach 430 eV, with the PAW files C_GW, Cd_GW and Si_GW. Levels are from the doped cell's valence edge, and their ranges are over the k-points that were run. The dopant's own are the states with over a quarter of their weight on it, within the energies that were looked at. For these levels, an edge that isn't well defined is taken as the undoped cell's, aligned by the potential at the cores, or, in a cell with no free carriers or partly filled band, as its lowest empty level, if that is higher.", "known_error": "Which of a dopant's carriers are bound, and its own levels, weren't checked against measurements, and one dopant in a cell can't be a mixture of charge states. Mo on 6.25% of In₂O₃'s In sites has no free electrons here in HSE06, though measured Mo-doped films have 2 to 5×10²⁰ cm⁻³. In our tests on F in ZnO and Al in Si, a cutoff of 620 eV with finer grids moved the meta-GGAs' change of gap, Fermi level and mass by at most 1%. For Al in 54 atoms of Si, a finer k-mesh moved HSE06's by 3%, 1% and under 1%. The array's shape matters. For 147 dopants in two shapes of cell, scaled to one concentration, r²SCAN's change of gap differed by a median of 0.012 eV (28% of it), and for one in ten by over 0.04 eV, or more than its own size.", "HSE06, a screened hybrid": {"k_mesh": "2×2×2, shifted off Γ", "spin": "It was started with a moment, and the array's moments are all parallel. An edge's level is the two spins' mean.", "outcome": "It gives no free carriers.", "moment_bohr_magnetons": {"cell": 2.0, "in_the_dopant's_sphere": 0.2, "in_its_neighbours'": 0.74}, "undoped_gap_eV": 3.137, "conduction_edge": {"shift_eV": 0.136, "weight_kept_percent": 95, "on_the_dopant_percent": 1.5, "split_in_the_minority_spin_between": [{"shift_eV": 0.06, "weight_percent": 66}, {"shift_eV": 0.355, "weight_percent": 29}], "minority_spin_over_majority_eV": 0.027}, "valence_edge": {"note": "It isn't well defined, since the dopant spreads its weight over levels that lie well apart.", "split_in_the_majority_spin_between": [{"shift_eV": -0.247, "weight_percent": 55}, {"shift_eV": 0.311, "weight_percent": 39}]}, "gap_between_the_cell's_filled_and_empty_bands_at_the_k_points_run_eV": 0.185, "impurity_bands_in_the_gap": [{"spin": "majority", "range_at_its_few_k_points_eV": [0.15, 0.31], "on_the_dopant_percent": 14, "on_its_neighbours_percent": 36, "can_hold_electrons": 1}, {"spin": "minority", "range_at_its_few_k_points_eV": [0.14, 0.64], "on_the_dopant_percent": 21, "on_its_neighbours_percent": 40, "can_hold_electrons": 1}, {"spin": "minority", "range_at_its_few_k_points_eV": [0.83, 1.45], "on_the_dopant_percent": 20, "on_its_neighbours_percent": 41, "can_hold_electrons": 1}, {"spin": "minority", "range_at_its_few_k_points_eV": [1.25, 1.45], "on_the_dopant_percent": 19, "on_its_neighbours_percent": 42, "can_hold_electrons": 1}], "energies_looked_at_eV": [-1.2, 6.8], "notes": ["Its k-mesh is too coarse to give a wide band's mean level or filling, and may part one such band into several entries."]}, "r²SCAN, a meta-GGA": {"k_mesh": "6×6×6, shifted off Γ", "spin": "It was started with a moment, and the array's moments are all parallel. An edge's level is the two spins' mean.", "outcome": "It gives no free carriers.", "moment_bohr_magnetons": {"cell": 1.98, "in_the_dopant's_sphere": 0.2, "in_its_neighbours'": 0.7}, "undoped_gap_eV": 2.605, "conduction_edge": {"shift_eV": 0.138, "weight_kept_percent": 94, "on_the_dopant_percent": 1.5, "split_in_the_minority_spin_between": [{"shift_eV": 0.072, "weight_percent": 68}, {"shift_eV": 0.359, "weight_percent": 26}], "minority_spin_over_majority_eV": 0.028}, "valence_edge": {"note": "It isn't well defined, since the dopant spreads its weight over levels that lie well apart.", "split_in_the_majority_spin_between": [{"shift_eV": -0.227, "weight_percent": 58}, {"shift_eV": 0.327, "weight_percent": 37}]}, "gap_between_the_cell's_filled_and_empty_bands_at_the_k_points_run_eV": 0.105, "impurity_bands_in_the_gap": [{"spin": "minority", "mean_eV": 0.13, "range_eV": [-0.15, 0.34], "filled_percent": 97, "on_the_dopant_percent": 19, "on_its_neighbours_percent": 38, "can_hold_electrons": 1}, {"spin": "majority", "mean_eV": 0.17, "range_eV": [-0.06, 0.33], "filled_percent": 99, "on_the_dopant_percent": 15, "on_its_neighbours_percent": 36, "can_hold_electrons": 1}, {"spin": "minority", "mean_eV": 0.58, "range_eV": [0.45, 1.02], "filled_percent": 4, "on_the_dopant_percent": 19, "on_its_neighbours_percent": 39, "can_hold_electrons": 1}, {"spin": "minority", "mean_eV": 0.84, "range_eV": [0.6, 1.02], "filled_percent": 0, "on_the_dopant_percent": 19, "on_its_neighbours_percent": 41, "can_hold_electrons": 1}], "energies_looked_at_eV": [-1.1, 6.2]}, "TASK, a meta-GGA made for band gaps": {"k_mesh": "6×6×6, shifted off Γ", "spin": "It was started with a moment, and the array's moments are all parallel. An edge's level is the two spins' mean.", "outcome": "It gives no free carriers.", "moment_bohr_magnetons": {"cell": 1.97, "in_the_dopant's_sphere": 0.21, "in_its_neighbours'": 0.74}, "undoped_gap_eV": 2.955, "conduction_edge": {"shift_eV": 0.142, "weight_kept_percent": 94, "on_the_dopant_percent": 1.5, "split_in_the_minority_spin_between": [{"shift_eV": 0.09, "weight_percent": 76}, {"shift_eV": 0.426, "weight_percent": 18}], "minority_spin_over_majority_eV": 0.025}, "valence_edge": {"note": "It isn't well defined, since the dopant spreads its weight over levels that lie well apart.", "split_in_the_majority_spin_between": [{"shift_eV": -0.236, "weight_percent": 60}, {"shift_eV": 0.355, "weight_percent": 35}]}, "gap_between_the_cell's_filled_and_empty_bands_at_the_k_points_run_eV": 0.098, "impurity_bands_in_the_gap": [{"spin": "minority", "mean_eV": 0.13, "range_eV": [-0.18, 0.37], "filled_percent": 98, "on_the_dopant_percent": 19, "on_its_neighbours_percent": 38, "can_hold_electrons": 1}, {"spin": "majority", "mean_eV": 0.19, "range_eV": [-0.04, 0.36], "filled_percent": 99, "on_the_dopant_percent": 15, "on_its_neighbours_percent": 37, "can_hold_electrons": 1}, {"spin": "minority", "mean_eV": 0.59, "range_eV": [0.47, 1.05], "filled_percent": 4, "on_the_dopant_percent": 19, "on_its_neighbours_percent": 39, "can_hold_electrons": 1}, {"spin": "minority", "mean_eV": 0.86, "range_eV": [0.62, 1.05], "filled_percent": 0, "on_the_dopant_percent": 19, "on_its_neighbours_percent": 40, "can_hold_electrons": 1}], "energies_looked_at_eV": [-1.0, 6.6]}, "LAK, a meta-GGA made for gaps and bonding": {"k_mesh": "6×6×6, shifted off Γ", "spin": "It was started with a moment, and the array's moments are all parallel. An edge's level is the two spins' mean.", "outcome": "It gives no free carriers.", "moment_bohr_magnetons": {"cell": 2.0, "in_the_dopant's_sphere": 0.22, "in_its_neighbours'": 0.72}, "undoped_gap_eV": 3.008, "conduction_edge": {"shift_eV": 0.125, "weight_kept_percent": 95, "on_the_dopant_percent": 1.4, "split_in_the_minority_spin_between": [{"shift_eV": 0.065, "weight_percent": 70}, {"shift_eV": 0.336, "weight_percent": 24}], "minority_spin_over_majority_eV": 0.019}, "valence_edge": {"note": "It isn't well defined, since the dopant spreads its weight over levels that lie well apart.", "split_in_the_majority_spin_between": [{"shift_eV": -0.22, "weight_percent": 62}, {"shift_eV": 0.397, "weight_percent": 32}]}, "gap_between_the_cell's_filled_and_empty_bands_at_the_k_points_run_eV": 0.115, "impurity_bands_in_the_gap": [{"spin": "majority", "mean_eV": 0.15, "range_eV": [-0.02, 0.4], "filled_percent": 100, "on_the_dopant_percent": 16, "on_its_neighbours_percent": 37, "can_hold_electrons": 2}, {"spin": "minority", "mean_eV": 0.24, "range_eV": [-0.04, 0.44], "filled_percent": 97, "on_the_dopant_percent": 20, "on_its_neighbours_percent": 40, "can_hold_electrons": 1}, {"spin": "minority", "mean_eV": 0.69, "range_eV": [0.56, 1.12], "filled_percent": 3, "on_the_dopant_percent": 20, "on_its_neighbours_percent": 41, "can_hold_electrons": 1}, {"spin": "minority", "mean_eV": 0.94, "range_eV": [0.72, 1.12], "filled_percent": 0, "on_the_dopant_percent": 19, "on_its_neighbours_percent": 42, "can_hold_electrons": 1}], "energies_looked_at_eV": [-1.3, 6.6]}, "agreement": "The methods agree on the number of free carriers."}, "run_times": ["PBEsol relaxation of a doped cell in VASP, 12 runs (72 atoms): 265 to 502 s each on 8 vCPUs (AMD EPYC, Intel Xeon).", "r²SCAN relaxation of a doped cell in VASP, 4 runs (72 atoms): 855 to 3,331 s each on 32 vCPUs (AMD EPYC, Intel Xeon).", "r²SCAN bands of the doped cell in VASP, 2 runs (72 atoms): 1,233 to 2,143 s each on 32 vCPUs (AMD EPYC, Intel Xeon).", "r²SCAN stress of the doped cell in VASP (72 atoms): 1,488 s on 32 vCPUs (Intel Xeon).", "r²SCAN stress of the undoped cell in VASP (72 atoms): 927 s on 32 vCPUs (AMD EPYC).", "r²SCAN bands of the undoped cell in VASP (72 atoms): 351 s on 32 vCPUs (Intel Xeon).", "TASK bands of the doped cell in VASP (72 atoms): 1,143 s on 32 vCPUs (AMD EPYC).", "TASK bands of the undoped cell in VASP (72 atoms): 404 s on 32 vCPUs (AMD EPYC).", "LAK bands of the doped cell in VASP (72 atoms): 1,075 s on 32 vCPUs (Intel Xeon).", "LAK bands of the undoped cell in VASP (72 atoms): 518 s on 32 vCPUs (AMD EPYC).", "HSE06 bands of the doped cell in VASP (72 atoms): 3,873 s on 32 vCPUs (AMD EPYC).", "HSE06 bands of the undoped cell in VASP (72 atoms): 1,266 s on 32 vCPUs (AMD EPYC)."]}